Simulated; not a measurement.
{"formula": "Ti6As2O", "space_group": "C2/m", "property": "Bader charges", "method": {"name": "r²SCAN, with Bader's analysis of the density", "program": "our DFT code", "known_error": "In our tests on over 100 crystals, our DFT code's and VASP's mean charges of an element differed by 0.01 e in the median, and by about 0.3 e at most, in perchlorates, where our DFT code's match a calculation with all the electrons."}, "notes": ["Sites are numbered by element in the order of the structure's list, and are given only where an element's atoms differ by 0.05 e or more.", "A Bader charge is not an oxidation state: in a salt it's usually smaller, and in an alloy it also counts how the atoms share the space.", "Our own script averages the atoms' charges, and gives any maximum of the density on a bond between two like atoms of a non-metal or metalloid to those atoms.", "Electrons between the atoms, as in an electride, count as an atom's unless the density has a maximum there."], "values": {"mean_charges_e": {"Ti": 0.9, "As": -1.95, "O": -1.49}, "charges_of_unlike_sites_e": {"Ti1": 0.93, "Ti2": 0.66, "Ti3": 1.1}, "mean_basin_volumes_Å3": {"Ti": 12.7, "As": 22.5, "O": 10.2}}, "structure": {"cell": {"a": 9.959, "b": 3.349, "c": 7.869, "beta": 91.2}, "sites": [["Ti", "4i", 0.0503, 0, 0.7407], ["Ti", "4i", 0.3642, 0, 0.5523], ["Ti", "4i", 0.3685, 0, 0.9584], ["As", "4i", 0.2462, 0, 0.2505], ["O", "2a", 0, 0, 0]], "relaxed_in": "r²SCAN", "starting_structure": "a calculated one, made by putting other elements into a structure from the Materials Project or the Crystallography Open Database and relaxing it with the learned potential PET-OMat"}, "ground_state": {"method": "r²SCAN", "program": "our DFT code", "energy_above_hull_meV_per_atom": 42, "magnetic_order": "none"}, "run_times": {"this_property": ["Our DFT code, r²SCAN single point with Bader charges (9 atoms, 750 k-points): 20 s on 16 vCPUs (AMD EPYC)."]}}